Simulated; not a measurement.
{"material": "amorphous In₈₄Sn₁₆ oxide", "family": "amorphous oxide semiconductors", "design": {"base": "In", "second": "Sn", "second_percent": 16, "third": null, "third_percent": 0, "fourth": null, "fourth_percent": 0}, "nominal_atomic_percent": {"In": 32.56, "O": 61.24, "Sn": 6.2}, "method": "The learned potential PET-MAD-S 1.6 cooled 6 melts of about 98 atoms (starting temperature 3100 to 3500 K) at 77 to 700 K/ps, with its pressure corrected to DFT's, to 45% of their starting temperature, and then to 300 K in a few ps. r²SCAN+rVV10 then relaxed each glass's atoms and volume at 0 K. Springs kept the hot anions from pairing. So fast a quench leaves more disorder than a real glass has, and the composition may really crystallise or unmix. VASP then calculated the cells in r²SCAN+rVV10 at one k-point, without spin. A cell counts as relaxed if no force is over 0.15 eV/Å. A learned potential proposes how the ions follow a strain or a field, and directions in which it slides are pinned. That can leave one cell's modulus a fifth too high. The moduli are Voigt's averages, an upper bound. Neighbours are counted within 1.32 times the cation's usual distance to its three nearest anions, and their means are over the cations. The mean bond length averages each kind of bond's median. The formation energy is from the elements' crystals and molecules, whose runs had their own cutoff and k-meshes, with no correction. The electrons' responses are plain r²SCAN's. ε∞ is from our DFT code, by perturbation theory on a 3×3×3 mesh, with the cells as VASP had relaxed them. The ions' part of κ is VASP's, with Born charges from a finite field at one k-point. The spectrum is VASP's, of independent electrons on a 3×3×3 mesh, with the empty bands raised by HSE06's shift. Tauc's line is fitted where α is 30,000 to 200,000 per cm, and no gap is given where it ends well below the cells' lowest transitions. The index is at 633 nm, from our DFT code's ε∞, with that spectrum's dispersion.", "check_against_measurements": {"summary": "Against measurements on dense films and bulk glasses of oxides and oxynitrides, this method's mean error, and its root-mean-square error in a change, were: density 1% low and 5% (45 cases); Young's modulus 18% low and 21% (29 cases); index 1% high and 3% (34 cases); dielectric constant κ 3% low and 37% (76 cases); Tauc gap 13% low and 23% (31 cases, and 1 with no value). Over amorphous materials of all sorts, they were 1% high and 2% for 50 bond lengths, and 1% high and 13% for 53 coordination numbers. No formation energy or thermal conductivity was compared. Those cases had ε∞ from VASP's finite field at one k-point, so the index and κ with our DFT code's ε∞ haven't been compared with measurements.", "properties": {"density": {"bar": "met", "least_change_taken_as_resolved": "12%"}, "Young's modulus": {"bar": "missed, with an error in a change of 21% (23% among films), against a bar of 11% and 64% for predicting no change", "least_change_taken_as_resolved": "26%"}, "refractive index": {"bar": "missed, with an error in a change of 4.1% among films, against a bar of 3.5% and 19% for predicting no change", "least_change_taken_as_resolved": "7%"}, "dielectric constant κ": {"bar": "missed, with an error in a change of 37% (45% among films), against a bar of 15% and 90% for predicting no change", "least_change_taken_as_resolved": "57%"}, "mean bond length": {"bar": "missed, with an error in a change of 2.7% among films, against a bar of 2% and 22% for predicting no change", "least_change_taken_as_resolved": "4%"}, "mean coordination number": {"bar": "missed, with an error in a change of 13% (15% among films), against a bar of 10% and 69% for predicting no change", "least_change_taken_as_resolved": "17%"}}}, "density_g_per_cm3": {"mean": 6.866, "standard_error": 0.069, "cells": 4}, "youngs_modulus_gpa": {"mean": 115.835, "standard_error": 8.652, "cells": 4}, "refractive_index": {"mean": 2.222, "standard_error": 0.008, "cells": 3}, "static_dielectric_constant": {"mean": 16.795, "standard_error": 0.876, "cells": 3}, "mean_coordination": {"mean": 5.75, "standard_error": 0.025, "cells": 4}, "mean_bond_length_angstrom": {"mean": 2.153, "standard_error": 0.003, "cells": 4}, "formation_energy_ev_per_atom": {"mean": -1.782, "standard_error": 0.005, "cells": 4}, "reuss_lower_bound_on_youngs_modulus_gpa": 104.344, "neighbours": {"In": {"O": {"number": 5.75, "median_distance_angstrom": 2.17}}, "O": {"In": {"number": 3.067, "median_distance_angstrom": 2.17}, "Sn": {"number": 0.575, "median_distance_angstrom": 2.063}}, "Sn": {"O": {"number": 5.75, "median_distance_angstrom": 2.063}}}, "notes_on_the_results": {"remarks": ["3 of the 6 melts showed Bragg peaks at first, and ended amorphous only when cooled again, faster.", "2 of the 6 melts ended with crystallites or stacked layers, and are left out.", "HSE06's highest filled and lowest empty levels at Γ, which may be a defect's, lie 2.00, 2.04, 1.97 eV apart in the cells. It puts the six levels on each side of the gap 1.07 eV further apart, on average, than r²SCAN does.", "No Tauc gap is given, since the fitted line ends below the cells' lowest transitions.", "The cells' own indices are 2.220, 2.237, 2.209, and those cells' mean density is 6.923 g/cm³."]}, "run_times": ["r²SCAN response to a field in our DFT code, 3 runs (98 atoms): 27 to 31 s each on one H100."]}